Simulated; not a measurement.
{"formula": "Sr3Au2Ga4", "space_group": "C2/m", "property": "Bader charges", "method": {"name": "r²SCAN, with Bader's analysis of the density", "program": "our DFT code", "known_error": "In our tests on over 100 crystals, our DFT code's and VASP's mean charges of an element differed by 0.01 e in the median, and by about 0.3 e at most, in perchlorates, where our DFT code's match a calculation with all the electrons."}, "notes": ["Sites are numbered by element in the order of the structure's list, and are given only where an element's atoms differ by 0.05 e or more.", "A Bader charge is not an oxidation state: in a salt it's usually smaller, and in an alloy it also counts how the atoms share the space.", "Our own script averages the atoms' charges, and gives any maximum of the density on a bond between two like atoms of a non-metal or metalloid to those atoms.", "Electrons between the atoms, as in an electride, count as an atom's unless the density has a maximum there.", "The values leave out spin–orbit coupling."], "structure": {"cell": {"a": 11.804, "b": 4.417, "c": 8.99, "beta": 102.82}, "sites": [["Sr", "2a", 0, 0, 0], ["Sr", "4i", 0.3279, 0, 0.336], ["Au", "4i", 0.3891, 0, 0.7237], ["Ga", "4i", 0.0482, 0, 0.3862], ["Ga", "4i", 0.2726, 0, 0.9418]], "relaxed_in": "r²SCAN", "starting_structure": "a calculated one from the Alexandria database"}, "values": {"mean_charges_e": {"Sr": 1.41, "Au": -1.25, "Ga": -0.43}, "charges_of_unlike_sites_e": {"Ga1": -0.33, "Ga2": -0.53}, "mean_basin_volumes_Å3": {"Sr": 19.8, "Au": 32.8, "Ga": 25.9}}, "ground_state": {"method": "r²SCAN", "program": "our DFT code", "energy_above_hull_meV_per_atom": 23, "magnetic_order": "none"}, "run_times": {"this_property": ["Our DFT code, r²SCAN single point with Bader charges (9 atoms, 450 k-points): 14 s on 16 vCPUs (AMD EPYC)."]}}